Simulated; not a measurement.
{"series": "On α-PdCl₂(110), one Pd atom takes one NMe₂ after another", "what_changes": "their number", "about": "These values are gathered from the members' own records, and the series may have further members that aren't given here. A pair of members is compared in the methods that have both. The methods disagree on it if two put it in opposite orders, each by more than any stated margin, and it's otherwise too close to tell if one is within that margin. Signs are counted likewise. A percentage is null where the mean size is within the margin. Agreement between methods doesn't show that they're right.", "quantities": [{"quantity": "the energy to take up the last ligand from its acid, in eV", "methods_and_checks": ["A model of a step in thermal atomic layer etching. Materials and reagents are varied systematically, so this pair needn't be a known or workable etch. Each value is the energy of its equation's right side less the left, so a large positive one is a very unfavourable step. What isn't in square brackets is a gas. Each gas is the one written molecule, though some would condense or form dimers, as those of Al and Ga do strongly. Plane-wave PAW DFT, with no zero-point terms. Learned potentials proposed the structures, r²SCAN+rVV10 converged them, and any other method is a single point on those. RPBE has no dispersion term, so can put a state that dispersion binds, as it does a large adsorbed molecule, far too high. This sort missed our check against the temperatures at which chlorosilanes and TiCl₄ begin to etch fluoride powders, which tests only an order. Over 17 cases, the energy of an atom's whole removal from one flat face in r²SCAN+rVV10 put 28 of 38 like pairs (74%) in the measured order, where the mark was 75% and chance gives 50%. Those cases rest on seven slabs, and no other ligand or sort of surface was tested. With two or more ligands on the atom, one search alone can miss a far lower form. "], "members": [{"member": "1", "note": "[surface] + HNMe₂ → [Pd with 1 NMe₂] + HCl. NMe₂ is dimethylamide.", "r²SCAN+rVV10": -0.1, "HSE06-D3(BJ)": 0.0, "rev-vdW-DF2": -0.14, "RPBE": 0.03}, {"member": "2", "note": "[Pd with 1 NMe₂] + HNMe₂ → [Pd with 2 NMe₂] + HCl. NMe₂ is dimethylamide.", "r²SCAN+rVV10": 0.24, "HSE06-D3(BJ)": 0.32, "rev-vdW-DF2": 0.14, "RPBE": 0.12}], "agreement": {"margin": 0.03, "all methods but RPBE": {"on_each_member's_sign": {"agree": 1, "disagree": 0, "too_close_to_tell": 1}, "on_each_pair's_order": {"agree": 1, "disagree": 0}}, "all methods": {"on_each_member's_sign": {"agree": 1, "disagree": 0, "too_close_to_tell": 1}, "on_each_pair's_order": {"agree": 1, "disagree": 0}}, "HSE06-D3(BJ) against r²SCAN+rVV10": {"on_each_member's_sign": {"agree": 1, "disagree": 0, "too_close_to_tell": 1}, "on_each_pair's_order": {"agree": 1, "disagree": 0}, "mean_difference": 0.09, "mean_absolute_difference_as_percent_of_the_mean_size": 52.9, "mean_absolute_difference_in_changes_between_members_as_percent_of_their_mean_size": 5.9}, "rev-vdW-DF2 against r²SCAN+rVV10": {"on_each_member's_sign": {"agree": 2, "disagree": 0}, "on_each_pair's_order": {"agree": 1, "disagree": 0}, "mean_difference": -0.07, "mean_absolute_difference_as_percent_of_the_mean_size": 41.2, "mean_absolute_difference_in_changes_between_members_as_percent_of_their_mean_size": 17.6}, "RPBE against r²SCAN+rVV10": {"on_each_member's_sign": {"agree": 1, "disagree": 0, "too_close_to_tell": 1}, "on_each_pair's_order": {"agree": 1, "disagree": 0}, "mean_difference": 0.005, "mean_absolute_difference_as_percent_of_the_mean_size": 73.5, "mean_absolute_difference_in_changes_between_members_as_percent_of_their_mean_size": 73.5}}}, {"quantity": "the energy for the atom to leave with its ligands, in eV", "methods_and_checks": ["A model of a step in thermal atomic layer etching. Materials and reagents are varied systematically, so this pair needn't be a known or workable etch. Each value is the energy of its equation's right side less the left, so a large positive one is a very unfavourable step. What isn't in square brackets is a gas. Each gas is the one written molecule, though some would condense or form dimers, as those of Al and Ga do strongly. Plane-wave PAW DFT, with no zero-point terms. Learned potentials proposed the structures, r²SCAN+rVV10 converged them, and any other method is a single point on those. RPBE has no dispersion term, so can put a state that dispersion binds, as it does a large adsorbed molecule, far too high. This sort missed our check against the temperatures at which chlorosilanes and TiCl₄ begin to etch fluoride powders, which tests only an order. Over 17 cases, the energy of an atom's whole removal from one flat face in r²SCAN+rVV10 put 28 of 38 like pairs (74%) in the measured order, where the mark was 75% and chance gives 50%. Those cases rest on seven slabs, and no other ligand or sort of surface was tested. With two or more ligands on the atom, one search alone can miss a far lower form. "], "members": [{"member": "1", "note": "[Pd with 1 NMe₂] → [vacancy] + PdCl(NMe₂). In r²SCAN+rVV10 another spin of PdCl(NMe₂) lies within 0.3 eV, which the other methods didn't calculate and may prefer. The Pd ion's spin changes, on which methods differ much. In r²SCAN+rVV10 the vacancy can heal by 1.3 eV.", "r²SCAN+rVV10": 5.44, "HSE06-D3(BJ)": 5.59, "rev-vdW-DF2": 4.9, "RPBE": 2.49}, {"member": "2", "note": "[Pd with 2 NMe₂] → [vacancy] + Pd(NMe₂)₂. In r²SCAN+rVV10 the vacancy can heal by 1.3 eV.", "r²SCAN+rVV10": 5.82, "HSE06-D3(BJ)": 6.25, "rev-vdW-DF2": 5.02, "RPBE": 2.93}], "agreement": {"margin": 0.03, "all methods but RPBE": {"on_each_member's_sign": {"agree": 2, "disagree": 0}, "on_each_pair's_order": {"agree": 1, "disagree": 0}}, "all methods": {"on_each_member's_sign": {"agree": 2, "disagree": 0}, "on_each_pair's_order": {"agree": 1, "disagree": 0}}, "HSE06-D3(BJ) against r²SCAN+rVV10": {"on_each_member's_sign": {"agree": 2, "disagree": 0}, "on_each_pair's_order": {"agree": 1, "disagree": 0}, "mean_difference": 0.29, "mean_absolute_difference_as_percent_of_the_mean_size": 5.2, "mean_absolute_difference_in_changes_between_members_as_percent_of_their_mean_size": 73.7}, "rev-vdW-DF2 against r²SCAN+rVV10": {"on_each_member's_sign": {"agree": 2, "disagree": 0}, "on_each_pair's_order": {"agree": 1, "disagree": 0}, "mean_difference": -0.67, "mean_absolute_difference_as_percent_of_the_mean_size": 11.9, "mean_absolute_difference_in_changes_between_members_as_percent_of_their_mean_size": 68.4}, "RPBE against r²SCAN+rVV10": {"on_each_member's_sign": {"agree": 2, "disagree": 0}, "on_each_pair's_order": {"agree": 1, "disagree": 0}, "mean_difference": -2.92, "mean_absolute_difference_as_percent_of_the_mean_size": 51.9, "mean_absolute_difference_in_changes_between_members_as_percent_of_their_mean_size": 15.8}}}, {"quantity": "the energy of the whole removal from this site, in eV", "methods_and_checks": ["A model of a step in thermal atomic layer etching. Materials and reagents are varied systematically, so this pair needn't be a known or workable etch. Each value is the energy of its equation's right side less the left, so a large positive one is a very unfavourable step. What isn't in square brackets is a gas. Each gas is the one written molecule, though some would condense or form dimers, as those of Al and Ga do strongly. Plane-wave PAW DFT, with no zero-point terms. Learned potentials proposed the structures, r²SCAN+rVV10 converged them, and any other method is a single point on those. RPBE has no dispersion term, so can put a state that dispersion binds, as it does a large adsorbed molecule, far too high. This sort missed our check against the temperatures at which chlorosilanes and TiCl₄ begin to etch fluoride powders, which tests only an order. Over 17 cases, the energy of an atom's whole removal from one flat face in r²SCAN+rVV10 put 28 of 38 like pairs (74%) in the measured order, where the mark was 75% and chance gives 50%. Those cases rest on seven slabs, and no other ligand or sort of surface was tested. With two or more ligands on the atom, one search alone can miss a far lower form. "], "members": [{"member": "1", "note": "[surface] + HNMe₂ → [vacancy] + PdCl(NMe₂) + HCl. In r²SCAN+rVV10 another spin of PdCl(NMe₂) lies within 0.3 eV, which the other methods didn't calculate and may prefer. The Pd ion's spin changes, on which methods differ much. In r²SCAN+rVV10 the vacancy can heal by 1.3 eV.", "r²SCAN+rVV10": 5.34, "HSE06-D3(BJ)": 5.6, "rev-vdW-DF2": 4.75, "RPBE": 2.52}, {"member": "2", "note": "[surface] + 2 HNMe₂ → [vacancy] + Pd(NMe₂)₂ + 2 HCl. In r²SCAN+rVV10 the vacancy can heal by 1.3 eV.", "r²SCAN+rVV10": 5.96, "HSE06-D3(BJ)": 6.57, "rev-vdW-DF2": 5.02, "RPBE": 3.08}], "agreement": {"margin": 0.03, "all methods but RPBE": {"on_each_member's_sign": {"agree": 2, "disagree": 0}, "on_each_pair's_order": {"agree": 1, "disagree": 0}}, "all methods": {"on_each_member's_sign": {"agree": 2, "disagree": 0}, "on_each_pair's_order": {"agree": 1, "disagree": 0}}, "HSE06-D3(BJ) against r²SCAN+rVV10": {"on_each_member's_sign": {"agree": 2, "disagree": 0}, "on_each_pair's_order": {"agree": 1, "disagree": 0}, "mean_difference": 0.435, "mean_absolute_difference_as_percent_of_the_mean_size": 7.7, "mean_absolute_difference_in_changes_between_members_as_percent_of_their_mean_size": 56.5}, "rev-vdW-DF2 against r²SCAN+rVV10": {"on_each_member's_sign": {"agree": 2, "disagree": 0}, "on_each_pair's_order": {"agree": 1, "disagree": 0}, "mean_difference": -0.765, "mean_absolute_difference_as_percent_of_the_mean_size": 13.5, "mean_absolute_difference_in_changes_between_members_as_percent_of_their_mean_size": 56.5}, "RPBE against r²SCAN+rVV10": {"on_each_member's_sign": {"agree": 2, "disagree": 0}, "on_each_pair's_order": {"agree": 1, "disagree": 0}, "mean_difference": -2.85, "mean_absolute_difference_as_percent_of_the_mean_size": 50.4, "mean_absolute_difference_in_changes_between_members_as_percent_of_their_mean_size": 9.7}}}, {"quantity": "the energy of the whole removal from the bulk crystal, in eV", "methods_and_checks": ["A model of a step in thermal atomic layer etching. Materials and reagents are varied systematically, so this pair needn't be a known or workable etch. Each value is the energy of its equation's right side less the left, so a large positive one is a very unfavourable step. What isn't in square brackets is a gas. Each gas is the one written molecule, though some would condense or form dimers, as those of Al and Ga do strongly. Plane-wave PAW DFT, with no zero-point terms. Learned potentials proposed the structures, r²SCAN+rVV10 converged them, and any other method is a single point on those. RPBE has no dispersion term, so can put a state that dispersion binds, as it does a large adsorbed molecule, far too high. This sort missed our check against the temperatures at which chlorosilanes and TiCl₄ begin to etch fluoride powders, which tests only an order. Over 17 cases, the energy of an atom's whole removal from one flat face in r²SCAN+rVV10 put 28 of 38 like pairs (74%) in the measured order, where the mark was 75% and chance gives 50%. Those cases rest on seven slabs, and no other ligand or sort of surface was tested. With two or more ligands on the atom, one search alone can miss a far lower form. "], "members": [{"member": "1", "note": "[Pd's share of the crystal] + HNMe₂ → PdCl(NMe₂) + HCl. In r²SCAN+rVV10 another spin of PdCl(NMe₂) lies within 0.3 eV, which the other methods didn't calculate and may prefer. The Pd ion's spin changes, on which methods differ much.", "r²SCAN+rVV10": 3.04, "HSE06-D3(BJ)": 3.05, "rev-vdW-DF2": 2.82, "RPBE": 1.62}, {"member": "2", "note": "[Pd's share of the crystal] + 2 HNMe₂ → Pd(NMe₂)₂ + 2 HCl.", "r²SCAN+rVV10": 3.67, "HSE06-D3(BJ)": 4.02, "rev-vdW-DF2": 3.09, "RPBE": 2.19}], "agreement": {"margin": 0.03, "all methods but RPBE": {"on_each_member's_sign": {"agree": 2, "disagree": 0}, "on_each_pair's_order": {"agree": 1, "disagree": 0}}, "all methods": {"on_each_member's_sign": {"agree": 2, "disagree": 0}, "on_each_pair's_order": {"agree": 1, "disagree": 0}}, "HSE06-D3(BJ) against r²SCAN+rVV10": {"on_each_member's_sign": {"agree": 2, "disagree": 0}, "on_each_pair's_order": {"agree": 1, "disagree": 0}, "mean_difference": 0.18, "mean_absolute_difference_as_percent_of_the_mean_size": 5.4, "mean_absolute_difference_in_changes_between_members_as_percent_of_their_mean_size": 54.0}, "rev-vdW-DF2 against r²SCAN+rVV10": {"on_each_member's_sign": {"agree": 2, "disagree": 0}, "on_each_pair's_order": {"agree": 1, "disagree": 0}, "mean_difference": -0.4, "mean_absolute_difference_as_percent_of_the_mean_size": 11.9, "mean_absolute_difference_in_changes_between_members_as_percent_of_their_mean_size": 57.1}, "RPBE against r²SCAN+rVV10": {"on_each_member's_sign": {"agree": 2, "disagree": 0}, "on_each_pair's_order": {"agree": 1, "disagree": 0}, "mean_difference": -1.45, "mean_absolute_difference_as_percent_of_the_mean_size": 43.2, "mean_absolute_difference_in_changes_between_members_as_percent_of_their_mean_size": 9.5}}}]}